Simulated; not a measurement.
{"formula": "ThSiO4", "space_group": "P2_1/c", "property": "relaxed structure and formation energy", "method": {"name": "r²SCAN", "program": "our DFT code", "known_error": "On oxides and halides in our tests, it missed measured formation enthalpies by 0.07 eV per atom and volumes by 1% on average. Its competing phases and elements may have used any of our builds. Put on one zero, their energies agreed within 0.13 meV per atom in nine of ten, but about one magnetic run in fifty ended in another state."}, "notes": ["A learned potential took the relaxation's first steps, and DFT finished it. No distortion of lower symmetry was looked for, except any that an order of spins or orbitals brings, so the crystal may be unstable against one.", "The values with spin–orbit coupling rest on a further run, with no atom moved. All the others leave it out. In our tests on ThN and ThTe, the coupling raised the formation energy by 0.01 eV per atom in our DFT code, but by 0.06 and 0.03 in VASP.", "The hull is built from a list of measured and predicted phases of these elements, in the same method. Most of those were relaxed by a learned potential and then loosely by DFT, which in a few left the potential's cell as it was.", "In our tests the cohesive energies of Th to Cm missed by up to 1 eV per atom.", "A label such as O1 counts that element's sites, in the structure's order.", "The formation energy is relative to fcc Th, diamond Si and O₂ molecules.", "A real form can lie above another if it is made at high pressure or temperature. DFT can also misrank two forms, as r²SCAN puts rutile above anatase, and hcp Co above bcc.", "Thorium has no stable isotope, so this crystal is radioactive.", "The gap in r²SCAN is typically 20 to 30% too narrow, by our tests."], "structure": {"cell": {"a": 6.511, "b": 6.983, "c": 8.101, "beta": 125.88}, "sites": [["Th", "4e", 0.1853, 0.1541, 0.2834], ["Si", "4e", 0.3097, 0.6622, 0.1978], ["O", "4e", 0.1076, 0.6611, 0.6118], ["O", "4e", 0.1767, 0.002, 0.7485], ["O", "4e", 0.3455, 0.6052, 0.0212], ["O", "4e", 0.3991, 0.2138, 0.12]], "relaxed_in": "r²SCAN", "before_relaxation": {"source": "a measured one from the Crystallography Open Database", "space_group": "P2_1/c", "cell": {"a": 6.5, "b": 6.974, "c": 8.097, "beta": 125.95}, "sites": [["Th", "4e", 0.184, 0.155, 0.2828], ["Si", "4e", 0.3097, 0.6616, 0.198], ["O", "4e", 0.1067, 0.6612, 0.61], ["O", "4e", 0.1825, 0.0024, 0.7451], ["O", "4e", 0.3431, 0.606, 0.0197], ["O", "4e", 0.3971, 0.2122, 0.1216]]}}, "values": {"formation_energy_eV_per_atom": -3.614, "energy_above_hull_meV_per_atom": 13, "cohesive_energy_eV_per_atom": 7.28, "band_gap_eV": 5.36, "gap_is_direct": false, "least_direct_gap_eV": 5.44, "density_g_per_cm3": 7.21, "volume_Å3_per_atom": 12.44, "magnetic_order": "none", "formation_energy_with_spin_orbit_eV_per_atom": -3.614, "band_gap_with_spin_orbit_eV": 5.35, "least_direct_gap_with_spin_orbit_eV": 5.4, "dimensions_of_bonding": 3, "is_polar": false, "nearest_neighbours_Å": {"Si–O": 1.62, "Th–O": 2.39}, "neighbours": {"Th": "9 O at 2.39 to 2.81 Å [1 more O at 3.30 Å]", "Si": "4 O (1 at 1.62 and 3 at 1.63 Å) [SiO₄ tetrahedron, angles 99 to 116°]", "O1": "1 Si at 1.63 Å and 3 Th (1 at 2.49, 1 at 2.59 and 1 at 2.81 Å)", "O2": "1 Si at 1.63 Å and 2 Th at 2.41 and 2.47 Å", "O3": "1 Si at 1.63 Å and 2 Th at 2.39 and 2.51 Å", "O4": "1 Si at 1.62 Å and 2 Th at 2.40 and 2.45 Å"}, "shortest_distances_of_other_pairs_Å": {"Th–Si": 3.2}, "lowest_mixture_of_other_formulas": [{"formula": "SiO2", "space_group": "P3_221", "share_of_atoms": 0.5, "formation_energy_eV_per_atom": -3.021, "structure_is_from": "the Materials Project"}, {"formula": "ThO2", "space_group": "Fm-3m", "share_of_atoms": 0.5, "formation_energy_eV_per_atom": -4.194, "structure_is_from": "the Materials Project"}], "energy_above_that_mixture_meV_per_atom": -6}, "measured": ["Measured at an unlisted temperature: a = 6.500 Å, b = 6.974 Å, c = 8.097 Å and β = 125.95° (Taylor and Ewing, Acta Crystallographica B, 1978; COD 9007625). The relaxed volume is 0.4% larger. In the measured cell, the relaxed fractional coordinates put every atom within 0.06 Å of its measured place.", "The measured enthalpy of formation is −3.646 eV per atom, by oxide melt solution calorimetry, taken here to be of the form with space group P2_1/c (Mazeina et al., Geochimica et Cosmochimica Acta, 2005).", "A measured enthalpy of formation is usually for about 298 K, and from the elements in their standard states. It includes zero-point motion and the heat that the compound and its elements take up from 0 K, which a calculated formation energy leaves out.", "Measured: density 7.18 g/cm³ (huttonite, synthetic, X-ray density).", "Measured: density 7.18 g/cm³ (huttonite (monazite group), calculated from X-ray cell).", "Measured: formation enthalpy -2110.8 kJ/mol, or -3.6462 eV/atom (huttonite, 298.15 K).", "Measured: formation enthalpy -2111 kJ/mol (by oxide melt solution calorimetry).", "Measured: formation enthalpy -2110.8 kJ/mol (huttonite, 298.15 K).", "Measured: volume 12.34 Å³/atom (100 K, diffraction).", "Measured: volume 12.38 Å³/atom (diffraction)."], "notes_on_the_results": {"notes": ["Through its 9 O, Th shares edges with 6 Th and 2 Si, and corners with 5 Si. Through its 4 O, Si shares edges with 2 Th, and corners with 5 Th.", "The crystal lies 13 meV per atom above another structure of this formula, a measured one (COD 9007624) in space group I4_1/amd. That structure has a formation energy of −3.627 eV per atom and 13.5 Å³ per atom, and is listed with 12 atoms in its primitive cell. On its own mesh of k-points, that structure's gap is 5.6 eV in r²SCAN.", "The relaxed crystal is itself among the listed phases, one from the Materials Project, and the Materials Project or the COD lists a sample in its space group.", "No moments survive from a start with parallel spins.", "The band gap is indirect, from the zone-boundary point k = (0.5, 0, 0) to a point near k = (0.35, 0, −0.44). The least direct gap lies at a point near k = (0.39, 0, −0.67). Here k is in the reciprocal axes of the conventional cell."]}, "run_times": {"relaxation_and_ground_state": ["Our DFT code, r²SCAN single point, 2 runs (24 atoms): 13 s (3×3×3 k-mesh) and 27 s (36 k-points, spin-polarised) on 4 vCPUs (AMD EPYC).", "Our DFT code, r²SCAN single point (24 atoms, 150 k-points): 12 s on 16 vCPUs (AMD EPYC).", "Our DFT code, r²SCAN relaxation (24 atoms, 36 k-points, 6 steps): 15 s on 16 vCPUs (AMD EPYC).", "Our DFT code, r²SCAN single point with band energies, 2 runs (24 atoms, 36 k-points): 12 s (bands at 27 k-points) and 15 s (bands at 100 k-points) on 16 vCPUs (AMD EPYC).", "Our DFT code, r²SCAN+SOC single point with band energies (24 atoms, 3×3×3 k-mesh, bands at 16 k-points): 22 s on 16 vCPUs (AMD EPYC).", "Together these used 23 vCPU-minutes."]}}